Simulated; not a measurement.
{"formula": "C17H16N2O4", "space_group": "P-1", "property": "band gap", "method": {"name": "HSE06, without phonons or spin–orbit coupling, but for the values that name the coupling", "program": "dft", "known_error": "In our tests on crystals of molecules or rare-gas atoms, HSE06's gap was 2 to 4.6 eV narrower than our G₀W₀'s and 3.8 narrower than one measured band gap, though 0.3 above one edge of absorption."}, "notes": ["Coordinates of k are in the reciprocal axes of the conventional cell."], "values": {"band_gap_eV": 4.16, "gap_type": "indirect", "valence_top_at": "zone-boundary point k = (0, 0.5, −0.5)", "conduction_bottom_at": "zone-boundary point k = (0.5, −0.5, 0.5)", "least_direct_gap_eV": 4.22, "least_direct_gap_at": "zone-boundary point k = (0.5, −0.5, 0.5)", "band_gap_with_spin_orbit_eV": 4.16}, "structure": {"cell": {"a": 6.761, "b": 8.201, "c": 13.348, "alpha": 95.03, "beta": 92.18, "gamma": 102.75}, "sites": [["C", "2i", -0.0119, 0.2422, 0.4578], ["C", "2i", 0.0359, 0.6334, 0.6159], ["C", "2i", 0.079, 0.3984, 0.7503], ["C", "2i", 0.1114, 0.5703, 0.2715], ["C", "2i", 0.1191, 0.0524, 0.3522], ["C", "2i", 0.1326, 0.4539, 0.3386], ["C", "2i", 0.1923, 0.6391, 0.9787], ["C", "2i", 0.2265, 0.6019, 0.6383], ["C", "2i", 0.2478, 0.4848, 0.7051], ["C", "2i", 0.2412, 0.0546, 0.1037], ["C", "2i", 0.3042, -0.0078, 0.3309], ["C", "2i", 0.386, 0.7445, 0.9498], ["C", "2i", 0.4008, 0.8259, 0.8661], ["C", "2i", 0.4135, 0.084, 0.7215], ["C", "2i", 0.4288, -0.0022, 0.2525], ["C", "2i", 0.431, 0.245, 0.9881], ["C", "2i", 0.4529, 0.1344, 0.6289], ["H", "2i", -0.0058, -0.0533, 0.3651], ["H", "2i", 0.0156, 0.305, 0.5344], ["H", "2i", 0.0654, 0.6497, 0.9287], ["H", "2i", 0.0969, 0.3097, 0.8035], ["H", "2i", 0.0731, 0.1103, 0.2871], ["H", "2i", 0.1511, 0.8564, 0.544], ["H", "2i", 0.1287, 0.1181, 0.9728], ["H", "2i", 0.2024, 0.5077, 0.9735], ["H", "2i", 0.1621, 0.6753, 0.0563], ["H", "2i", 0.2436, 0.6363, 0.2361], ["H", "2i", 0.2805, 0.4289, 0.3561], ["H", "2i", 0.2706, 0.8191, 0.8149], ["H", "2i", 0.2924, 0.1058, 0.7674], ["H", "2i", 0.3588, 0.671, 0.604], ["H", "2i", 0.3962, 0.462, 0.7241], ["H", "2i", 0.3759, 0.1958, 0.5766], ["O", "2i", 0.0808, 0.9617, 0.1232], ["O", "2i", 0.158, 0.1696, 0.4401], ["O", "2i", 0.3763, 0.9097, 0.4031], ["O", "2i", 0.4204, 0.3159, 0.9117], ["N", "2i", 0.2569, 0.1423, 0.0208], ["N", "2i", 0.4195, 0.0787, 0.1635]], "relaxed_in": "r²SCAN+rVV10", "starting_structure": "a measured one from the Crystallography Open Database"}, "ground_state": {"method": "r²SCAN+rVV10", "program": "dft", "energy_above_hull_meV_per_atom": 221, "band_gap_eV": 3.31, "magnetic_order": "none"}, "notes_on_the_results": {"notes": ["Spin–orbit coupling doesn't change the gap in r²SCAN on this structure, and so is taken not to change HSE06's.", "The remaining notes are on the crystal's structure and ground state.", "Its volume ends 9% smaller and its cell's b ends 8% shorter than in the measured structure from which it began. The calculation leaves out thermal and zero-point expansion."]}, "run_times": {"this_property": ["HSE06 single point with band energies (78 atoms, 8 k-points, bands at 4 k-points): 42 s on 32 vCPUs (Intel Xeon).", "r²SCAN single point, 2 runs (78 atoms): 9 s (18 k-points) and 25 s (60 k-points) on 16 vCPUs (AMD EPYC).", "r²SCAN single point with band energies, 2 runs (78 atoms, 18 k-points): 29 s (bands at 62 k-points) and 31 s (bands at 45 k-points) on 16 vCPUs (AMD EPYC).", "r²SCAN+SOC single point with band energies (78 atoms, 18 k-points, with a search for the band edges over many further k-points): 49 s on 16 vCPUs (Intel Xeon).", "Together these used 61 vCPU-minutes.", "Of these, the runs added for a study of the band edges with spin–orbit coupling (methods run: r²SCAN, r²SCAN+SOC) used 38 vCPU-minutes.", "A calculation may also rest on runs that weren't added for it."]}}